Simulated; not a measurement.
{"material": "amorphous Zr₀.₈Ga₀.₂O₁.₉ on monolayer MoS₂", "family": "amorphous insulators on monolayer channels", "design": {"channel": "MoS2", "host": "Zr", "guest": "Ga", "share": 0.2, "nitrogen": 0}, "what": "one cell of amorphous Zr₀.₈Ga₀.₂O₁.₉", "formula": "Ga8Zr32O76", "method": "Quenched from the melt with the learned potential PET-MAD, which also gave the vibrations, and relaxed with its cell in r²SCAN (our DFT code). The gap with vibrations is from one snapshot, so its difference from the gap at rest is noisy. A gap is at Γ. It passes over one filled level for every 20 anions, and up to as many empty ones that are spread over fewer than ten atoms. The optical permittivity is from r²SCAN in VASP.", "check_against_measurements": {"summary": "This method failed its check, against 20 barriers for holes by photoemission on MoS₂ and WS₂ of one or more layers. A change of insulator was 1.31 eV off (root mean square), where 0.5 was allowed and predicting no change gives 1.28. The values were 1.0 eV off, and the worst, one each of TiO₂ and ZnO, 2.5 eV. Three changes of channel on silica were 0.95 eV off, against 0.57. Six conduction edges by internal photoemission were from 0.4 eV too low to 1.4 eV too high. These figures are from before hydrogen was tethered to the anions in the melt. The channel's gap, which the barrier for electrons subtracts, is unchecked, as are the density, the permittivity and the bonds.", "properties": {}}, "caveats": ["By our own rule, a cell is partly crystallised if its cations' strongest Bragg peak is over half a perfect crystal's. Glassy ones have 0.15 to 0.4 of it, and some lie between.", "The hybrid's gaps of these glasses can miss those of real films by about 2 eV either way. Silica's is 9.9 eV against a measured 8.9 (Afanas'ev and Stesmans, 2000)."], "quench_ps": 13.8, "partly_crystallised": false, "density_g_cm3": 4.918, "optical_permittivity_zz": 4.133, "gap_ev": {"r2scan": 4.17, "hse06": 4.932, "dielectric_dependent_pbe0": 5.622, "dielectric_dependent_pbe0_with_vibrations": 5.337}, "cations": {"Ga": {"anions_around": 4.5, "median_bond_angstrom": 1.898}, "Zr": {"anions_around": 6.406, "median_bond_angstrom": 2.135}}, "largest_force_left_ev_angstrom": 0.01, "structure_from_learned_potential": {"lattice_angstrom": [[11.691, 0.0, 0.0], [0.0, 11.691, 0.0], [0.0, 0.0, 11.691]], "sites_fractional": [["O", 0.7526, 0.6309, 0.0848], ["Ga", 0.463, 0.1709, 0.3119], ["O", 0.735, 0.9487, 0.37], ["O", 0.5567, 0.3924, 0.9688], ["Zr", 0.9601, 0.419, 0.6106], ["O", 0.9336, 0.6322, 0.7927], ["Zr", 0.1561, 0.926, 0.6557], ["O", 0.2139, 0.3588, 0.1553], ["Zr", 0.1127, 0.3608, 0.3021], ["O", 0.3318, 0.9042, 0.9495], ["O", 0.5222, 0.2087, 0.4507], ["Zr", 0.4859, 0.2537, 0.6194], ["O", 0.0155, 0.6304, 0.0712], ["Zr", 0.8569, 0.6777, 0.6321], ["O", 0.4019, 0.8122, 0.5681], ["O", 0.2403, 0.1046, 0.9346], ["Zr", 0.7709, 0.8003, 0.0977], ["Zr", 0.6728, 0.4761, 0.6961], ["O", 0.1251, 0.5436, 0.885], ["Zr", 0.8997, 0.896, 0.3628], ["O", 0.9984, 0.9938, 0.6995], ["O", 0.7831, 0.1979, 0.1244], ["O", 0.6645, 0.178, 0.9193], ["O", 0.4905, 0.5341, 0.1819], ["O", 0.5123, 0.9979, 0.8334], ["Zr", 0.698, 0.0554, 0.2204], ["O", 0.4903, 0.0736, 0.6001], ["O", 0.5964, 0.3125, 0.7564], ["Zr", 0.2533, 0.4604, 0.5159], ["O", 0.3248, 0.917, 0.3199], ["O", 0.4017, 0.2022, 0.7759], ["Zr", 0.947, 0.8969, 0.8538], ["O", 0.8942, 0.0546, 0.2511], ["O", 0.67, 0.8222, 0.9372], ["O", 0.1747, 0.7634, 0.6012], ["O", 0.3064, 0.9743, 0.7204], ["O", 0.6403, 0.8623, 0.1905], ["Zr", 0.3905, 0.6493, 0.674], ["Zr", 0.1939, 0.0307, 0.3143], ["O", 0.7259, 0.1424, 0.6157], ["O", 0.0921, 0.399, 0.481], ["Zr", 0.6101, 0.256, 0.0675], ["Zr", 0.8806, 0.5993, 0.9511], ["O", 0.9143, 0.3282, 0.3151], ["Ga", 0.1908, 0.9656, 0.0084], ["Ga", 0.622, 0.6992, 0.8434], ["Zr", 0.9288, 0.1703, 0.386], ["O", 0.8118, 0.5121, 0.5805], ["O", 0.1957, 0.6996, 0.3081], ["O", 0.8919, 0.7787, 0.9672], ["O", 0.5341, 0.0193, 0.3232], ["Ga", 0.2061, 0.4194, 0.8116], ["O", 0.4324, 0.7222, 0.3516], ["O", 0.1704, 0.8165, 0.0643], ["Zr", 0.9331, 0.1037, 0.0696], ["Ga", 0.4504, 0.3173, 0.8754], ["O", 0.0911, 0.8206, 0.8012], ["O", 0.0253, 0.4662, 0.2028], ["O", 0.0622, 0.3616, 0.7455], ["O", 0.7086, 0.5594, 0.885], ["Ga", 0.7364, 0.2744, 0.5074], ["Zr", 0.1151, 0.6524, 0.7465], ["O", 0.0299, 0.9941, 0.9729], ["Zr", 0.8746, 0.3587, 0.1521], ["Zr", 0.2757, 0.7868, 0.4473], ["O", 0.6534, 0.9239, 0.5964], ["O", 0.3207, 0.1632, 0.2569], ["O", 0.7962, 0.9798, 0.0605], ["O", 0.9036, 0.1979, 0.9059], ["O", 0.1924, 0.9563, 0.4887], ["O", 0.6291, 0.3715, 0.5539], ["O", 0.3255, 0.6163, 0.5081], ["O", 0.2883, 0.693, 0.8108], ["Zr", 0.2616, 0.2115, 0.0774], ["Zr", 0.1258, 0.4849, 0.0537], ["O", 0.0717, 0.9037, 0.2932], ["O", 0.8445, 0.8274, 0.7283], ["O", 0.2304, 0.5226, 0.6809], ["O", 0.5065, 0.5301, 0.6851], ["O", 0.4226, 0.2316, 0.0238], ["Zr", 0.6517, 0.9962, 0.9341], ["O", 0.0078, 0.2433, 0.1232], ["Zr", 0.476, 0.852, 0.2546], ["Ga", 0.0007, 0.3169, 0.8875], ["O", 0.5019, 0.6542, 0.9573], ["Zr", 0.8316, 0.966, 0.6286], ["O", 0.1005, 0.1824, 0.3532], ["Zr", 0.4878, 0.916, 0.6745], ["O", 0.2542, 0.5992, 0.0925], ["O", 0.017, 0.5887, 0.6072], ["O", 0.9253, 0.0271, 0.4859], ["O", 0.826, 0.3638, 0.7421], ["Zr", 0.3378, 0.7353, 0.9758], ["O", 0.7105, 0.4041, 0.1195], ["O", 0.3493, 0.3342, 0.5644], ["Zr", 0.6005, 0.5364, 0.0492], ["O", 0.5853, 0.2165, 0.2293], ["O", 0.7399, 0.1658, 0.3893], ["O", 0.3481, 0.43, 0.8638], ["O", 0.6987, 0.6563, 0.697], ["Zr", 0.7585, 0.2101, 0.784], ["O", 0.1733, 0.0605, 0.1401], ["O", 0.4011, 0.7599, 0.139], ["Ga", 0.3612, 0.0597, 0.8448], ["O", 0.5061, 0.7633, 0.7559], ["O", 0.5881, 0.0583, 0.0818], ["Zr", 0.6209, 0.0525, 0.4778], ["O", 0.8931, 0.2772, 0.5295], ["O", 0.8994, 0.7865, 0.2222], ["O", 0.7893, 0.0243, 0.805], ["Zr", 0.3495, 0.6, 0.2437], ["O", 0.9377, 0.4311, 0.9886], ["O", 0.1493, 0.3269, 0.9499], ["Zr", 0.0801, 0.7487, 0.1852], ["O", 0.8766, 0.8086, 0.5119], ["O", 0.2595, 0.4662, 0.3384]]}, "structure_after_r2scan": {"lattice_angstrom": [[11.247, 0.099, 0.098], [0.099, 11.896, -0.044], [0.098, -0.044, 11.845]], "sites_fractional": [["O", 0.7555, 0.6349, 0.0777], ["Ga", 0.4556, 0.1732, 0.3097], ["O", 0.7282, 0.9528, 0.377], ["O", 0.5628, 0.3914, 0.9716], ["Zr", 0.9584, 0.4197, 0.6132], ["O", 0.9294, 0.6253, 0.7834], ["Zr", 0.1486, 0.9259, 0.6588], ["O", 0.2229, 0.3574, 0.1586], ["Zr", 0.1178, 0.357, 0.3063], ["O", 0.3416, 0.889, 0.9627], ["O", 0.5038, 0.207, 0.4517], ["Zr", 0.4743, 0.261, 0.6197], ["O", 0.0132, 0.6201, 0.0816], ["Zr", 0.8555, 0.676, 0.6273], ["O", 0.4022, 0.8196, 0.5724], ["O", 0.2464, 0.0972, 0.9454], ["Zr", 0.7793, 0.8002, 0.0856], ["Zr", 0.6693, 0.4765, 0.7005], ["O", 0.1157, 0.5514, 0.8921], ["Zr", 0.8961, 0.8892, 0.3606], ["O", 0.9887, 0.9987, 0.6993], ["O", 0.7922, 0.188, 0.1225], ["O", 0.6628, 0.1777, 0.9179], ["O", 0.4986, 0.5315, 0.1836], ["O", 0.5036, 0.0126, 0.8349], ["Zr", 0.696, 0.0624, 0.2278], ["O", 0.4814, 0.0813, 0.6093], ["O", 0.5852, 0.3163, 0.7602], ["Zr", 0.2447, 0.4766, 0.5179], ["O", 0.3276, 0.9142, 0.3183], ["O", 0.378, 0.2259, 0.7734], ["Zr", 0.9255, 0.9085, 0.8593], ["O", 0.8949, 0.0464, 0.2508], ["O", 0.6699, 0.8266, 0.9329], ["O", 0.1754, 0.7637, 0.6051], ["O", 0.2973, 0.9825, 0.7266], ["O", 0.6545, 0.8778, 0.1859], ["Zr", 0.3885, 0.6597, 0.6757], ["Zr", 0.1895, 0.0217, 0.3155], ["O", 0.7224, 0.1442, 0.6128], ["O", 0.087, 0.4007, 0.4779], ["Zr", 0.6108, 0.2552, 0.0669], ["Zr", 0.8916, 0.5925, 0.9454], ["O", 0.9233, 0.3089, 0.3048], ["Ga", 0.1977, 0.9564, 0.0088], ["Ga", 0.623, 0.7008, 0.8448], ["Zr", 0.9297, 0.1652, 0.3946], ["O", 0.8072, 0.5117, 0.5802], ["O", 0.2005, 0.6987, 0.3162], ["O", 0.903, 0.7685, 0.9567], ["O", 0.5298, 0.0258, 0.3228], ["Ga", 0.209, 0.4326, 0.8127], ["O", 0.4457, 0.7256, 0.3554], ["O", 0.1669, 0.8114, 0.0676], ["Zr", 0.9555, 0.0852, 0.0813], ["Ga", 0.4499, 0.3294, 0.8766], ["O", 0.0801, 0.8254, 0.7957], ["O", 0.0262, 0.4538, 0.2018], ["O", 0.0674, 0.369, 0.7467], ["O", 0.7154, 0.5542, 0.8831], ["Ga", 0.7321, 0.2733, 0.5112], ["Zr", 0.1119, 0.661, 0.7498], ["O", 0.0419, 0.9901, 0.9589], ["Zr", 0.8827, 0.3454, 0.1446], ["Zr", 0.2776, 0.7896, 0.4502], ["O", 0.646, 0.9279, 0.595], ["O", 0.315, 0.152, 0.2441], ["O", 0.8192, 0.9718, 0.0235], ["O", 0.9086, 0.1952, 0.8858], ["O", 0.1905, 0.9527, 0.4902], ["O", 0.6202, 0.3696, 0.5587], ["O", 0.3299, 0.6232, 0.5076], ["O", 0.285, 0.6975, 0.8175], ["Zr", 0.2545, 0.2088, 0.0793], ["Zr", 0.133, 0.4813, 0.0567], ["O", 0.0738, 0.892, 0.2997], ["O", 0.8469, 0.8246, 0.722], ["O", 0.2361, 0.534, 0.6863], ["O", 0.501, 0.5354, 0.6882], ["O", 0.4202, 0.2367, 0.0195], ["Zr", 0.6458, 0.9997, 0.9347], ["O", 0.0244, 0.2348, 0.0975], ["Zr", 0.4849, 0.8507, 0.2549], ["Ga", 0.0097, 0.3103, 0.8866], ["O", 0.5073, 0.651, 0.9575], ["Zr", 0.8286, 0.9581, 0.6227], ["O", 0.1065, 0.1778, 0.3585], ["Zr", 0.4823, 0.9214, 0.6812], ["O", 0.2516, 0.6005, 0.1078], ["O", 0.0224, 0.5859, 0.6015], ["O", 0.9289, 0.0183, 0.4816], ["O", 0.8218, 0.3596, 0.7332], ["Zr", 0.3382, 0.728, 0.9832], ["O", 0.7165, 0.3987, 0.1186], ["O", 0.3389, 0.3484, 0.5658], ["Zr", 0.6075, 0.5334, 0.0479], ["O", 0.5825, 0.221, 0.2295], ["O", 0.7352, 0.167, 0.3915], ["O", 0.3495, 0.4485, 0.8776], ["O", 0.6955, 0.6545, 0.7013], ["Zr", 0.7603, 0.2068, 0.7825], ["O", 0.149, 0.0492, 0.1417], ["O", 0.4113, 0.7537, 0.1455], ["Ga", 0.3542, 0.0858, 0.8317], ["O", 0.5038, 0.772, 0.7605], ["O", 0.5937, 0.0627, 0.0847], ["Zr", 0.6107, 0.0568, 0.4811], ["O", 0.8949, 0.2787, 0.5253], ["O", 0.9, 0.7876, 0.2163], ["O", 0.7769, 0.02, 0.7971], ["Zr", 0.3583, 0.6017, 0.2543], ["O", 0.9412, 0.4239, 0.9878], ["O", 0.1611, 0.3302, 0.9466], ["Zr", 0.0847, 0.7364, 0.1873], ["O", 0.8717, 0.8036, 0.5065], ["O", 0.2634, 0.4685, 0.3423]]}, "run_times": ["r²SCAN and HSE06 on the channel in our DFT code, 2 runs (3 to 12 atoms): 8 to 30 s each on 16 vCPUs (AMD EPYC, Intel Xeon).", "melt, quench and vibrations of the glass with PET-MAD, 6 runs (116 atoms): 1,118 to 2,377 s each on 4 vCPUs (AMD EPYC, Intel Xeon).", "r²SCAN relaxation of the glass in our DFT code, 6 runs (116 atoms): 289 to 874 s each on 16 vCPUs (AMD EPYC, Intel Xeon).", "levels of the glass in our DFT code, once with HSE06 and twice with dielectric-dependent PBE0, 6 runs (116 atoms): 383 to 644 s each on 16 vCPUs (AMD EPYC, Intel Xeon).", "melt and quench of the film with PET-MAD, 16 runs (128 atoms): 2,256 to 2,701 s each on 4 vCPUs (AMD EPYC).", "relaxation of the sheet on the film with PET-MAD and D3, 16 runs (164 atoms): 298 to 764 s each on 4 vCPUs (AMD EPYC).", "r²SCAN+rVV10 relaxation of the stack in our DFT code, 16 runs (164 atoms): 52 to 127 s each on 16 vCPUs (AMD EPYC)."]}